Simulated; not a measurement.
{"formula": "C30H28CuN8O6S2", "space_group": "P-1", "property": "Bader charges", "method": {"name": "r²SCAN+rVV10, with Bader's analysis of the density", "program": "our DFT code", "known_error": "In our tests on over 100 crystals, our DFT code's and VASP's mean charges of an element differed by 0.01 e in the median, and by about 0.3 e at most, in perchlorates, where our DFT code's match a calculation with all the electrons."}, "notes": ["Sites are numbered by element in the order of the structure's list, and are given only where an element's atoms differ by 0.05 e or more.", "A Bader charge is not an oxidation state: in a salt it's usually smaller, and in an alloy it also counts how the atoms share the space.", "Our own script averages the atoms' charges, and gives any maximum of the density on a bond between two like atoms of a non-metal or metalloid to those atoms.", "The remaining notes are on the crystal's structure and ground state.", "Without a U, the gap in r²SCAN+rVV10 of a compound with moments on an open d shell can be several times too narrow.", "r²SCAN+rVV10 can choose the wrong magnetic order, or give one to a crystal that really has none."], "caution": "The crystal's structure or ground state is in some doubt; see the notes after the results.", "values": {"mean_charges_e": {"Cu": 1.24, "C": 0.24, "O": -0.75, "N": -0.92, "H": 0.1, "S": 0.2}, "charges_of_unlike_sites_e": {"C1": 0.54, "C2": 0.0, "C3": 0.37, "C4": 0.02, "C5": 0.0, "C6": 0.0, "C7": -0.02, "C8": -0.02, "C9": 0.21, "C10": 0.0, "C11": -0.03, "C12": 0.56, "C13": 0.49, "C14": 1.55, "C15": -0.01, "O1": -1.25, "O2": -0.51, "O3": -0.5, "N1": -1.32, "N2": -1.42, "N3": -1.28, "N4": 0.35, "H1": 0.07, "H2": 0.01, "H3": 0.03, "H4": 0.1, "H5": 0.06, "H6": 0.09, "H7": 0.13, "H8": 0.02, "H9": 0.08, "H10": 0.07, "H11": 0.45, "H12": 0.1, "H13": 0.11, "H14": 0.13}, "mean_basin_volumes_Å3": {"Cu": 9.4, "C": 10.0, "O": 17.1, "N": 12.3, "H": 6.1, "S": 33.7}}, "structure": {"cell": {"a": 7.052, "b": 9.852, "c": 12.492, "alpha": 101.95, "beta": 106.86, "gamma": 106.79}, "sites": [["Cu", "1a", 0, 0, 0], ["C", "2i", 0.0098, 0.9836, 0.2335], ["C", "2i", 0.0237, 0.3352, 0.5238], ["C", "2i", 0.0128, 0.6548, 0.1295], ["C", "2i", 0.0373, 0.5014, 0.9487], ["C", "2i", 0.071, 0.0528, 0.683], ["C", "2i", 0.0761, 0.7057, 0.7173], ["C", "2i", 0.1357, 0.3561, 0.3612], ["C", "2i", 0.1854, 0.3757, 0.4812], ["C", "2i", 0.1862, 0.729, 0.5566], ["C", "2i", 0.2398, 0.7507, 0.6767], ["C", "2i", 0.2903, 0.106, 0.7118], ["C", "2i", 0.3283, 0.0814, 0.9028], ["C", "2i", 0.3435, 0.3121, 0.1403], ["C", "2i", 0.3405, 0.8318, 0.1316], ["C", "2i", 0.4219, 0.1178, 0.8237], ["O", "2i", 0.2468, 0.8726, 0.0516], ["O", "2i", 0.3205, 0.7129, 0.4089], ["O", "2i", 0.47, 0.1304, 0.4181], ["N", "2i", 0.118, 0.0339, 0.8753], ["N", "2i", 0.2236, 0.1876, 0.1125], ["N", "2i", 0.2414, 0.7406, 0.1808], ["N", "2i", 0.3571, 0.7737, 0.5131], ["H", "2i", 0.0393, 0.9622, 0.4035], ["H", "2i", 0.0375, 0.4386, 0.1037], ["H", "2i", 0.0459, 0.3509, 0.7991], ["H", "2i", 0.0586, 0.3533, 0.617], ["H", "2i", 0.0629, 0.2854, 0.922], ["H", "2i", 0.1139, 0.7207, 0.8105], ["H", "2i", 0.1793, 0.0274, 0.2525], ["H", "2i", 0.2103, 0.5605, 0.9808], ["H", "2i", 0.2624, 0.3898, 0.3284], ["H", "2i", 0.35, 0.4235, 0.5428], ["H", "2i", 0.3299, 0.7018, 0.2368], ["H", "2i", 0.3572, 0.1341, 0.6474], ["H", "2i", 0.4058, 0.7996, 0.7356], ["H", "2i", 0.4254, 0.0918, 0.9909], ["S", "2i", 0.4884, 0.5182, 0.8176]], "relaxed_in": "r²SCAN+rVV10", "starting_structure": "a measured one from the Crystallography Open Database"}, "ground_state": {"method": "r²SCAN+rVV10", "program": "our DFT code", "energy_above_hull_meV_per_atom": 301, "magnetic_order": "ferromagnetic", "kind_of_order_is_decided_in_this_method": false}, "notes_on_the_results": {"notes": ["The remaining notes are on the crystal's structure and ground state.", "The crystal's relaxation moved far from the starting structure.", "Its volume ends 7% smaller than in the measured structure from which it began. The calculation leaves out thermal and zero-point expansion.", "The magnetic order is undecided, since the lowest states are too close to rank with confidence. The spins lie 7.1 Å or more apart and hardly couple, so they would be paramagnetic at all but the lowest temperatures."]}, "run_times": {"this_property": ["Our DFT code, r²SCAN+rVV10 single point with Bader charges (75 atoms, 64 k-points, spin-polarised): 3.3 min on 16 vCPUs (AMD EPYC)."]}}